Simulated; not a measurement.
{"formula": "C10H8Cl2MnN2", "space_group": "Pban", "property": "electronic permittivity and Born charges", "method": {"name": "HSE06 perturbation theory, with the ions held, on the structure from r²SCAN+rVV10, in its magnetic order", "program": "dft", "known_error": "In our tests of HSE06 on 15 magnetic insulators, beside four in which it gave no value or didn't finish, the electronic permittivity was typically 6% from the measured one, and no crystal's mean error was much over 10%, except in two compounds of Eu, whose values were 20 and 51% too high, but no tested crystal was molecular or hydrogen-bonded or was made of layers or chains."}, "notes": ["The indices and the reflectance, at normal incidence, hold well below the gap and above the vibrations, and the polarisability is by Clausius and Mossotti's relation. A single permittivity is a mean over directions, and the single index and the reflectance follow from the mean electronic permittivity. The principal indices are listed lowest first, and the birefringence is their spread.", "Tensors have x along a and y in the plane of a and b, and a Born tensor is that of the atom at its site's listed position, with a row for each direction of the field. An element's sites are numbered in the structure's order.", "The structure's stability wasn't tested in HSE06.", "The remaining notes are on the crystal's structure and ground state.", "Without a U, the gap in r²SCAN+rVV10 of a compound with moments on an open d shell can be several times too narrow.", "r²SCAN+rVV10 can choose the wrong magnetic order, or give one to a crystal that really has none."], "caution": "Some of these results are doubtful; see the notes after them.", "values": {"electronic_permittivity": 3.09, "refractive_index": 1.76, "principal_refractive_indices": [1.591, 1.747, 1.92], "birefringence": 0.329, "reflectance_below_the_gap": 0.075, "electronic_polarisability_Å3_per_formula_unit": 24.5, "electronic_permittivity_tensor": [[3.69, 0, 0], [0, 3.05, 0], [0, 0, 2.53]], "born_charges_e": [{"site": "N", "mean": -0.76, "tensor": [[-1.37, 0, 0], [0, -0.46, 0.02], [0, 0.02, -0.44]]}, {"site": "H1", "mean": 0.13, "tensor": [[0.17, 0.02, 0.02], [0.06, 0.07, 0.06], [0.04, 0.04, 0.15]]}, {"site": "H2", "mean": 0.19, "tensor": [[0.1, -0.01, 0.01], [-0.03, 0.26, -0.03], [0.02, -0.04, 0.2]]}, {"site": "Mn", "mean": 2.45, "tensor": [[2.79, 0, 0], [0, 1.95, 0], [0, 0, 2.61]]}, {"site": "C1", "mean": 0.3, "tensor": [[0.59, 0, 0], [0, 0.25, 0.06], [0, 0.09, 0.06]]}, {"site": "C2", "mean": 0.24, "tensor": [[0.53, -0.13, 0.02], [0.39, 0.15, -0.09], [-0.1, -0.06, 0.04]]}, {"site": "C3", "mean": -0.31, "tensor": [[-0.62, -0.11, 0.06], [-0.38, -0.19, 0.03], [0.13, 0.05, -0.13]]}, {"site": "Cl", "mean": -1.26, "tensor": [[-0.98, 0, 0.01], [0, -1.35, 0], [-0.02, 0, -1.44]]}]}, "structure": {"origin_choice": 2, "cell": {"a": 11.564, "b": 11.894, "c": 3.632}, "sites": [["N", "4g", 0.0557, 0.25, 0], ["H", "8m", 0.0468, 0.0844, 0.1616], ["H", "8m", 0.1671, 0.576, 0.1669], ["Mn", "2a", 0.25, 0.25, 0], ["C", "4g", 0.6864, 0.25, 0], ["C", "8m", 0.0043, 0.6573, 0.0869], ["C", "8m", 0.1238, 0.6533, 0.0887], ["Cl", "4j", 0.25, 0.1013, 0.5]], "relaxed_in": "r²SCAN+rVV10", "starting_structure": "a measured one from the Crystallography Open Database"}, "ground_state": {"method": "r²SCAN+rVV10", "program": "dft", "energy_above_hull_meV_per_atom": 186, "magnetic_order": "antiferromagnetic"}, "notes_on_the_results": {"notes": ["Light that passes straight through the layers has indices of 1.591 and 1.920, which differ by 0.329.", "Where the gap without exact exchange is narrow or closed, as it is here, HSE06's electronic permittivity can be far off."]}, "run_times": {"this_property": ["HSE06 single point (92 atoms, 12 k-points, spin-polarised): 4.5 min on 16 vCPUs (Intel Xeon).", "HSE06 DFPT permittivity and Born charges with their ground state (92 atoms, 12 k-points, further k-points of its own for the field's response, spin-polarised): 29 min on 32 vCPUs (Intel Xeon).", "Together these used 16 vCPU-hours."]}}